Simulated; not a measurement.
{"formula": "GdY2SbO7", "space_group": "Cmcm", "property": "Mössbauer parameters", "of": {"nucleus": "121Sb"}, "method": {"name": "r²SCAN", "program": "dft", "known_error": "In our tests its isomer shifts missed 16 measured ones by 0.5 mm/s on average, and its quadrupole couplings missed 83 measured ones of various elements, three of them Sb's, by 10% in the median."}, "notes": ["The parameters are for atoms at rest. Velocities are for the γ ray of 37.13 keV. The coupling is eQVzz, for the ground level's tabulated quadrupole moment Q of −543 mb (Stone, IAEA, INDC(NDS)-0833, 2021).", "The hyperfine field rests on the calculated magnetic order, leaves out its orbital and dipolar parts, and isn't given as a value. At Sb in Pd₂MnSb it was 15% too large (Phys. Rev. C 13, OSTI 7362589).", "The isomer shift is against InSb, from the density at the nucleus by a straight line that is fitted to the measured shifts of 16 sites. In our tests that line put InSb itself at +0.47 mm/s, and not at zero. How well it ranks similar crystals hasn't been tested.", "Spin–orbit coupling is left out, which can move the gradients at and beside Gd and Sb. In our tests it moved some heavy elements' by next to nothing, and Bi's in Bi₂Se₃ by over half.", "The gradients are those of the magnetic state, whose order, uneven filling of the orbitals or slight distortion can give a site a gradient or an asymmetry that the structure's symmetry forbids.", "The remaining notes are on the crystal's structure and ground state.", "The gap in r²SCAN is typically 20 to 30% too narrow, by our tests.", "r²SCAN can choose the wrong magnetic order, or give one to a crystal that really has none."], "structure": {"cell": {"a": 7.45, "b": 10.514, "c": 7.498}, "sites": [["Gd", "4a", 0, 0, 0], ["Y", "8g", 0.2343, 0.2655, 0.25], ["Sb", "4b", 0, 0.5, 0], ["O", "4c", 0, 0.1391, 0.25], ["O", "4c", 0, 0.4328, 0.25], ["O", "4c", 0, 0.8677, 0.25], ["O", "16h", 0.1949, 0.3751, 0.5298]], "relaxed_in": "r²SCAN", "starting_structure": "a calculated one from the Open Quantum Materials Database"}, "values": {"sites": {"Sb": {"isomer_shift_mm_per_s": 8.13, "quadrupole_coupling_mm_per_s": -5.9, "Vzz_1e21_V_per_m2": 13.5, "asymmetry": 0.29, "Vzz_axis": "along c", "contact_hyperfine_field_T": null}}}, "ground_state": {"method": "r²SCAN", "program": "dft", "energy_above_hull_meV_per_atom": 0, "magnetic_order": "antiferromagnetic"}, "notes_on_the_results": {"notes": ["At Sb the calculation gives a contact hyperfine field of size 0.8 T.", "By Löwdin's projections, Sb's valence shell holds 0.98 s and 1.77 p electrons, of which the p orbital along the axis of Vzz holds 0.58 electrons, and the two across it 0.60 each on average. These counts move charge from anions to cations, so they compare only between sites with like neighbours, and to about 0.03 electron. In our tests an imbalance of under 0.2 electron followed the gradient poorly. In a few test crystals an s electron was worth about −19 mm/s of shift, and a p electron +1."]}, "run_times": {"this_property": ["r²SCAN single point with electric field gradients (22 atoms, 128 k-points, spin-polarised): 56 s on 16 vCPUs (Intel Xeon).", "r²SCAN single point (22 atoms, 128 k-points, spin-polarised): 65 s on 16 vCPUs (Intel Xeon).", "Together these used 32 vCPU-minutes."]}}